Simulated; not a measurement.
{"formula": "SrTiSiO5", "space_group": "C2/c", "property": "band gap", "method": {"name": "HSE06, without phonons or spin–orbit coupling, but for the values that name the coupling", "program": "dft"}, "notes": ["HSE06's band edges were sought on its k-mesh, at points where the ground state's bands lie at or near their edges, and where its own levels pointed to a narrower gap. So a place that symmetry doesn't fix is usually taken from those bands, and is only rough.", "Coordinates of k are in the reciprocal axes of the conventional cell."], "structure": {"cell": {"a": 6.701, "b": 8.917, "c": 7.115, "beta": 113.64}, "sites": [["Sr", "4e", 0, 0.3314, 0.25], ["Ti", "4a", 0, 0, 0], ["Si", "4e", 0, 0.6858, 0.25], ["O", "4e", 0, 0.0611, 0.25], ["O", "8f", 0.0929, 0.2091, 0.6133], ["O", "8f", 0.1892, 0.4262, 0.9047]], "relaxed_in": "r²SCAN", "starting_structure": "a calculated one from the Alexandria database"}, "values": {"band_gap_eV": 4.52, "gap_type": "indirect", "valence_top_at": "near k = (0.43, 0.04, −0.19)", "conduction_bottom_at": "Γ", "least_direct_gap_eV": 4.61, "least_direct_gap_at": "near k = (0.35, 0, −0.03)", "band_gap_with_spin_orbit_eV": 4.52}, "ground_state": {"method": "r²SCAN", "program": "dft", "energy_above_hull_meV_per_atom": 4, "band_gap_eV": 3.33, "magnetic_order": "none"}, "notes_on_the_results": {"notes": ["Spin–orbit coupling doesn't change the gap in r²SCAN on this structure, and so is taken not to change HSE06's."], "on_the_method": {"known_error": "In our tests on 35 oxides of early transition metals to which it gave over 4 eV, HSE06's gap was always wider than the measured one, mostly an edge of absorption, by 1.0 eV on average."}}, "run_times": {"this_property": ["HSE06 single point with band energies (16 atoms, 30 k-points, bands at 7 k-points): 20 s on 16 vCPUs (AMD EPYC).", "r²SCAN+SOC single point with band energies (16 atoms, 48 k-points, with a search for the band edges over many further k-points): 10 s on 16 vCPUs (AMD EPYC).", "Together these used 8.0 vCPU-minutes.", "Of these, the runs added for a study of the band edges with spin–orbit coupling (methods run: r²SCAN+SOC) used 2.7 vCPU-minutes.", "A calculation may also rest on runs that weren't added for it."]}}